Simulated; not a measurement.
{"reaction": "SiH3(OH) → SiH2 + H2O", "what": "Reductive elimination of H–OH from hydroxysilane, in the gas", "ligands": {"OH": "hydroxo"}, "about": "Each species is calculated as one uncharged molecule in vacuum, in its lowest form found, whatever its form in a real solid, liquid or vapour. Molecules are chosen to fill series, and some have never been made.", "series": ["Reductive elimination of H–OH from MH3(OH), in the gas", "Reductive elimination of H–X from SiH3X, in the gas"], "method": {"program": "The DFT code, in Gaussian basis sets, with all electrons and scalar relativity (X2C).", "structures": "Shapes, conformers and spins were searched with the learned potential OrbMol-v2. The lowest few of each spin were then relaxed in PBE0-D3(BJ), which also gave the harmonic vibrations. That used x2c-TZVPPall on C and H, and the energies' basis on other atoms.", "energies": "Single points on those structures, each with a search for lower electronic states, in x2c-TZVPPall (quadruple zeta from K on) with added diffuse functions, and with no counterpoise correction. Open shells are unrestricted, and so is a singlet where that lowers it. Each species has the spin that is lowest in ωB97M-V, which is the main method. ωB97M(2) is a double hybrid.", "CCSD(T)": "On restricted Hartree–Fock orbitals, in x2c-TZVPPall, plus MP2's change on going to x2c-QZVPPall with added diffuse functions. Hf to Hg instead have cc-pwCVTZ-PP and cc-pwCVQZ-PP, with core potentials. The valence is correlated, with any shells just under it, and the rest is frozen. It isn't extrapolated to a complete basis.", "thermal_terms": "An ideal gas at 1 bar, of rigid rotors with PBE0-D3(BJ)'s unscaled harmonic vibrations. The entropy of modes under about 100 cm⁻¹ is damped by Grimme's formula. Only one conformer counts, so entropies and free energies of floppy molecules are rough. All the methods share these terms, and the spin–orbit shift.", "charges_and_bond_orders": "Intrinsic charges and spin populations come from the DFT code's own form of intrinsic atomic orbitals, and bond orders are Wiberg–Mayer indices in similar orbitals.", "spin_orbit_coupling": "Only degenerate radicals' first-order lowering is counted, from their PBE0 orbitals, or for a free atom from the DFT code's built-in PBE atom."}, "check_against_measurements": "This reaction counts as unchecked, as the check had too few cases like it. On 16 measured enthalpies of reductive elimination (of H2, CH4, SiH4 or a halogen, mostly from groups 13 and 14), ωB97M-V is off by a mean of 11 kJ/mol (3.7%), and passes the marks that were set beforehand.", "check_of_the_search": "Of 139 random reactions that were searched again, with 2.5 times the effort and other random starts, 0 of 263 species and 2 of 32 saddles came out over 4 kJ/mol lower. The largest fall in a barrier was 41 kJ/mol (13%). The reaction enthalpies moved by a mean of 0.1 kJ/mol (0.04%). That leaves out 1 whose repeat hadn't ended.", "products_less_reactants": {"enthalpy_at_298_K_kJ_per_mol": {"ωB97M-V": 303.5, "PBE0-D3(BJ)": 311.8, "r²SCAN-D4": 326.7, "ωB97M(2)": 308.6, "CCSD(T)": 306.0}, "agreement": "The 5 values agree on its sign. They span 23 kJ/mol, or 8% of ωB97M-V's.", "its_parts_kJ_per_mol": {"ωB97M-V electronic energy": 309.9, "spin–orbit shift": 0.0, "PBE0-D3(BJ) zero-point energy": -13.7, "heating to 298 K": 7.3}, "PBE0-D3(BJ)_entropy_at_298_K_J_per_mol_K": 138, "ωB97M-V_Gibbs_energy_at_1_bar_kJ_per_mol": {"298 K": 262, "500 K": 234, "700 K": 206}, "D3(BJ)_dispersion's_part_of_PBE0's_value_kJ_per_mol": 3.1}, "barrier": {"path": "One step, in the reactant's spin, in which a hydrogen moves from the centre to the ligand, which leaves. No other mechanism was searched, and one may be faster.", "search": "It's the lowest found in 16 tries with the learned potential OrbMol-v2, refined in PBE0-D3(BJ). It was followed downhill to both sides in PBE0-D3(BJ) too.", "check_against_measurements": "This reaction counts as unchecked, as the check had too few cases like it. A check on 9 measured activation energies (of β-hydride elimination from alkyls of B, Al and Ga, and of the decay of SiH4, Si2H6 and GeH4) missed its marks, as only 5 gave a saddle in PBE0. With ωB97M-V added for such saddles, 9 of the same cases give one, and ωB97M-V is off by a mean of 10 kJ/mol (6.3%), and most on Si2H6, whose saddle lies under its products. Its changes between like molecules are 83% off, and too few are clear for a verdict.", "from_the_separate_reactants_to_the_saddle_without_tunnelling": {"enthalpy_at_298_K_kJ_per_mol": {"ωB97M-V": 327.6, "PBE0-D3(BJ)": 315.8, "r²SCAN-D4": 313.6, "ωB97M(2)": 334.7, "CCSD(T)": 334.5}, "agreement": "The 5 values agree on its sign. They span 21 kJ/mol, or 6% of ωB97M-V's.", "its_parts_kJ_per_mol": {"ωB97M-V electronic energy": 337.8, "spin–orbit shift": 0.0, "PBE0-D3(BJ) zero-point energy": -10.0, "heating to 298 K": -0.2}, "PBE0-D3(BJ)_entropy_at_298_K_J_per_mol_K": 4, "ωB97M-V_Gibbs_energy_at_1_bar_kJ_per_mol": {"298 K": 326, "500 K": 325, "700 K": 325}, "D3(BJ)_dispersion's_part_of_PBE0's_value_kJ_per_mol": 0.0}, "saddle_in_PBE0-D3(BJ)": {"imaginary_wavenumber_cm⁻¹": 1535, "breaking": [{"bond": "Si–H", "length_Å": 1.627, "order": 0.6}, {"bond": "Si–O", "length_Å": 1.9, "order": 0.69}], "forming": [{"bond": "O–H", "length_Å": 1.258, "order": 0.34}], "moving_hydrogen's_intrinsic_charge_e": 0.23, "centre's_intrinsic_charge_e": 0.37, "atoms_Å": "Si 0.000 0.000 0.000; H 0.078 -0.707 -1.315; H -1.417 0.485 0.050; H 1.180 0.884 0.687; O 0.976 1.597 -0.328; H 0.493 2.394 -0.080"}}, "rates": {"method": "Transition-state theory for this one path, with no tunnelling or recrossing. It's capped where the step or its reverse would outrun the collisions of hard spheres 5 Å across. It's the forward rate alone, in the high-pressure limit, so a small molecule at a reactor's pressure can be far slower, and a surface far faster. The rates aren't checked against measurements, and an error of 10 kJ/mol changes one 8-fold at 300 °C. The methods share their entropies, whose error can be tenfold too, and isn't in the spread.", "200 °C": {"log10_of_the_rate_per_s": {"ωB97M-V": -22.9, "PBE0-D3(BJ)": -21.6, "r²SCAN-D4": -21.4, "ωB97M(2)": -23.7, "CCSD(T)": -23.7}, "spread_across_methods_in_powers_of_ten": 2.3, "in_ωB97M-V": {"set_by": "the saddle", "ΔH_kJ_per_mol": 327, "log10_of_the_prefactor_of_exp(−ΔH/RT)_per_s": 13.2}}, "300 °C": {"log10_of_the_rate_per_s": {"ωB97M-V": -16.6, "PBE0-D3(BJ)": -15.5, "r²SCAN-D4": -15.3, "ωB97M(2)": -17.2, "CCSD(T)": -17.2}, "spread_across_methods_in_powers_of_ten": 1.9, "in_ωB97M-V": {"set_by": "the saddle", "ΔH_kJ_per_mol": 327, "log10_of_the_prefactor_of_exp(−ΔH/RT)_per_s": 13.3}}, "400 °C": {"log10_of_the_rate_per_s": {"ωB97M-V": -12.1, "PBE0-D3(BJ)": -11.1, "r²SCAN-D4": -11.0, "ωB97M(2)": -12.6, "CCSD(T)": -12.6}, "spread_across_methods_in_powers_of_ten": 1.6, "in_ωB97M-V": {"set_by": "the saddle", "ΔH_kJ_per_mol": 327, "log10_of_the_prefactor_of_exp(−ΔH/RT)_per_s": 13.3}}}, "species": [{"species": "SiH3(OH)", "name": "hydroxysilane", "formula": "H4OSi", "spin": "singlet", "starts_relaxed": {"by the learned potential": 24, "by DFT, until clearly higher": 3}, "in_PBE0-D3(BJ)": {"bonds_to_the_centre": [{"ligand": "H", "count": 3, "distances_Å": {"Si–H": 1.479}, "bond_order": 0.94, "relaxed_force_constant_N_per_m": 291, "ligand's_intrinsic_charge_e": -0.13}, {"ligand": "OH", "count": 1, "distances_Å": {"Si–O": 1.649}, "bond_order": 0.8, "relaxed_force_constant_N_per_m": 463, "ligand's_intrinsic_charge_e": -0.46}], "angles_degrees": {"H–Si–H": [108, 110], "H–Si–O": [106, 112]}, "centre's_charge_e": {"intrinsic": 0.92, "Bader": 2.87}, "dipole_moment_D": 1.28, "highest_filled_level_eV": -8.76, "orbital_gap_eV": 8.26, "zero_point_energy_kJ_per_mol": 100.8, "entropy_at_298_K_J_per_mol_K": 258, "strongest_harmonic_infrared_bands_[cm⁻¹,km/mol]": [[196, 96], [846, 185], [986, 173], [2205, 253], [2254, 96]], "atoms_Å": "Si 0.000 0.000 0.000; H -0.034 -1.278 -0.745; H -1.348 0.300 0.552; H 0.952 -0.102 1.139; O 0.478 1.142 -1.089; H 0.560 2.045 -0.787"}}, {"species": "SiH2", "name": "silylene", "formula": "H2Si", "spin": "singlet", "spins_tried": ["singlet", "triplet"], "starts_relaxed": {"by the learned potential": 14, "by DFT, until clearly higher": 6}, "in_PBE0-D3(BJ)": {"bonds_to_the_centre": [{"ligand": "H", "count": 2, "distances_Å": {"Si–H": 1.525}, "bond_order": 0.98, "relaxed_force_constant_N_per_m": 239, "ligand's_intrinsic_charge_e": -0.12}], "angles_degrees": {"H–Si–H": [91]}, "centre's_charge_e": {"intrinsic": 0.23, "Bader": 1.36}, "dipole_moment_D": 0.16, "highest_filled_level_eV": -6.89, "orbital_gap_eV": 3.77, "zero_point_energy_kJ_per_mol": 30.5, "entropy_at_298_K_J_per_mol_K": 208, "strongest_harmonic_infrared_bands_[cm⁻¹,km/mol]": [[1009, 74], [2042, 479]], "atoms_Å": "Si 0.000 0.000 0.000; H -1.239 -0.856 0.246; H 0.580 -1.053 -0.939"}}, {"species": "H2O", "name": "water", "formula": "H2O", "smiles": "O", "spin": "singlet"}], "run_times": ["search over shapes, conformers and spins, with the learned potential OrbMol-v2, 3 runs (3 to 6 atoms): 11 to 13 s each on 4 vCPUs (AMD EPYC).", "PBE0-D3(BJ) relaxations and vibrations, in the DFT code, 3 runs (3 to 6 atoms): 7 to 23 s each on 4 vCPUs (AMD EPYC, Intel Xeon).", "single points in four functionals, with PBE0's charges and bond orders, in the DFT code, 4 runs (3 to 6 atoms): 11 to 35 s each on 4 vCPUs (AMD EPYC).", "CCSD(T) in a triple-zeta basis, and MP2 in a quadruple-zeta one, in the DFT code, 4 runs (3 to 6 atoms): 3 to 12 s each on 4 vCPUs (AMD EPYC).", "search for the saddle point, with the learned potential OrbMol-v2 (6 atoms): 47 s on 4 vCPUs (AMD EPYC).", "PBE0-D3(BJ) saddle search and vibrations, in the DFT code (6 atoms): 33 s on 4 vCPUs (AMD EPYC)."]}